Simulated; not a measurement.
{"formula": "C3H10CdNO7P", "space_group": "Cc", "property": "electric field gradients and quadrupole couplings", "method": {"name": "r²SCAN+rVV10", "program": "dft", "known_error": "In our tests on 74 crystals, 83 quadrupole couplings of various elements lay typically 10% from the measured ones, and within 25% four times in five, though small ones can be far off."}, "notes": ["The gradients are for atoms at rest. Vzz is the tensor's principal value of largest size. A coupling is the size of eQVzz/h, for the isotope's tabulated quadrupole moment Q (Stone, IAEA, INDC(NDS)-0833, 2021). A site's number counts its element's sites in the structure's order.", "Our tests had no ²H, and no ¹⁴N in a molecule. Where water or a CH₃, NH₃ or NH₄ group turns, a measured coupling is an average, and can be far smaller.", "The remaining notes are on the crystal's structure and ground state.", "The gap in r²SCAN+rVV10 is typically 20 to 30% too narrow, by our tests."], "caution": "Some of these results are doubtful; see the notes after them.", "values": {"sites": {"N": {"Vzz_1e21_V_per_m2": 2.83, "asymmetry": 0.98, "isotope": "14N", "quadrupole_coupling_size_MHz": 1.4, "highest_NQR_line_MHz": 1.39}, "H1": {"Vzz_1e21_V_per_m2": 2.46, "asymmetry": 0.03, "isotope": "2H", "quadrupole_coupling_size_MHz": 0.17, "highest_NQR_line_MHz": 0.128}, "H2": {"Vzz_1e21_V_per_m2": 2.65, "asymmetry": 0.08, "isotope": "2H", "quadrupole_coupling_size_MHz": 0.183, "highest_NQR_line_MHz": 0.141}, "H3": {"Vzz_1e21_V_per_m2": 3.47, "asymmetry": 0.08, "isotope": "2H", "quadrupole_coupling_size_MHz": 0.24, "highest_NQR_line_MHz": 0.185}, "H4": {"Vzz_1e21_V_per_m2": 2.7, "asymmetry": 0.08, "isotope": "2H", "quadrupole_coupling_size_MHz": 0.187, "highest_NQR_line_MHz": 0.144}, "H5": {"Vzz_1e21_V_per_m2": 2.65, "asymmetry": 0.09, "isotope": "2H", "quadrupole_coupling_size_MHz": 0.183, "highest_NQR_line_MHz": 0.141}, "H6": {"Vzz_1e21_V_per_m2": 3.99, "asymmetry": 0.08, "isotope": "2H", "quadrupole_coupling_size_MHz": 0.276, "highest_NQR_line_MHz": 0.213}, "H7": {"Vzz_1e21_V_per_m2": 3.02, "asymmetry": 0.11, "isotope": "2H", "quadrupole_coupling_size_MHz": 0.209, "highest_NQR_line_MHz": 0.162}, "H8": {"Vzz_1e21_V_per_m2": 2.61, "asymmetry": 0.06, "isotope": "2H", "quadrupole_coupling_size_MHz": 0.18, "highest_NQR_line_MHz": 0.138}, "H9": {"Vzz_1e21_V_per_m2": 2.56, "asymmetry": 0.09, "isotope": "2H", "quadrupole_coupling_size_MHz": 0.177, "highest_NQR_line_MHz": 0.137}, "H10": {"Vzz_1e21_V_per_m2": 3.14, "asymmetry": 0.08, "isotope": "2H", "quadrupole_coupling_size_MHz": 0.217, "highest_NQR_line_MHz": 0.167}, "Cd": {"Vzz_1e21_V_per_m2": 5.42, "asymmetry": 0.9}, "C1": {"Vzz_1e21_V_per_m2": 3.96, "asymmetry": 0.12}, "C2": {"Vzz_1e21_V_per_m2": 3.71, "asymmetry": 0.2}, "C3": {"Vzz_1e21_V_per_m2": 3.67, "asymmetry": 0.18}, "P": {"Vzz_1e21_V_per_m2": 1.13, "asymmetry": 0.89}, "O1": {"Vzz_1e21_V_per_m2": 7.8, "asymmetry": 0.4, "isotope": "17O", "quadrupole_coupling_size_MHz": 4.83, "highest_NQR_line_MHz": 1.41}, "O2": {"Vzz_1e21_V_per_m2": 8.39, "asymmetry": 0.19, "isotope": "17O", "quadrupole_coupling_size_MHz": 5.19, "highest_NQR_line_MHz": 1.55}, "O3": {"Vzz_1e21_V_per_m2": -12.2, "asymmetry": 0.91, "isotope": "17O", "quadrupole_coupling_size_MHz": 7.54, "highest_NQR_line_MHz": 2.02}, "O4": {"Vzz_1e21_V_per_m2": 7.76, "asymmetry": 0.51, "isotope": "17O", "quadrupole_coupling_size_MHz": 4.8, "highest_NQR_line_MHz": 1.38}, "O5": {"Vzz_1e21_V_per_m2": -12.3, "asymmetry": 0.46, "isotope": "17O", "quadrupole_coupling_size_MHz": 7.63, "highest_NQR_line_MHz": 2.2}, "O6": {"Vzz_1e21_V_per_m2": -11.5, "asymmetry": 0.81, "isotope": "17O", "quadrupole_coupling_size_MHz": 7.11, "highest_NQR_line_MHz": 1.94}, "O7": {"Vzz_1e21_V_per_m2": -10.7, "asymmetry": 0.94, "isotope": "17O", "quadrupole_coupling_size_MHz": 6.64, "highest_NQR_line_MHz": 1.77}}}, "structure": {"cell": {"a": 9.737, "b": 4.888, "c": 16.688, "beta": 93.57}, "sites": [["N", "4a", 0.0018, 0.2054, -0.0004], ["H", "4a", 0.021, 0.06, 0.0445], ["H", "4a", 0.0632, 0.0038, 0.896], ["H", "4a", 0.0663, 0.2878, 0.2208], ["H", "4a", 0.0991, 0.4736, 0.4414], ["H", "4a", 0.2108, 0.2722, 0.9862], ["H", "4a", 0.1966, 0.3401, 0.7551], ["H", "4a", 0.2354, 0.0965, 0.8135], ["H", "4a", 0.4131, 0.3706, 0.9355], ["H", "4a", 0.4136, 0.193, 0.515], ["H", "4a", 0.4518, 0.3655, 0.7679], ["Cd", "4a", 0.3397, 0.0799, 0.1785], ["C", "4a", 0.1198, 0.3973, 0.9942], ["C", "4a", 0.378, 0.265, 0.3656], ["C", "4a", 0.468, 0.4407, 0.423], ["P", "4a", 0.1415, 0.3989, 0.5859], ["O", "4a", 0.0008, 0.2671, 0.5964], ["O", "4a", 0.1793, 0.395, 0.1522], ["O", "4a", 0.1849, 0.1447, 0.7622], ["O", "4a", 0.2528, 0.1883, 0.5726], ["O", "4a", 0.3267, 0.052, 0.3922], ["O", "4a", 0.3599, 0.3579, 0.2951], ["O", "4a", 0.4883, 0.1843, 0.7542]], "relaxed_in": "r²SCAN+rVV10", "starting_structure": "a measured one from the Crystallography Open Database"}, "ground_state": {"method": "r²SCAN+rVV10", "program": "dft", "energy_above_hull_meV_per_atom": 112, "magnetic_order": "none"}, "notes_on_the_results": {"notes": ["By Löwdin's projections, N's p orbital along the axis of Vzz holds 1.21 electrons, and the two across it 1.37 each on average. These counts move charge from anions to cations, so they compare only between sites with like neighbours, and to about 0.03 electron. In our tests an imbalance of under 0.2 electron followed the gradient poorly.", "Where the asymmetry is near 1, Vzz's sign and axis say little."]}, "run_times": {"this_property": ["r²SCAN+rVV10 single point with electric field gradients (46 atoms, 120 k-points): 26 s on 16 vCPUs (AMD EPYC).", "r²SCAN+rVV10 single point (46 atoms, 120 k-points): 37 s on 16 vCPUs (AMD EPYC).", "Together these used 17 vCPU-minutes."]}}